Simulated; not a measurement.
{"material": "amorphous Sn₅₄Zn₃₁Zr₈In₇ oxide", "nominal_atomic_percent": {"In": 2.64, "O": 62.34, "Sn": 20.34, "Zn": 11.68, "Zr": 3.01}, "how_its_cells_were_made": "The learned potential PET-MAD-S 1.6 cooled 6 melts of about 100 atoms (starting temperature 3100 to 3500 K) at 69 to 78 K/ps, with its pressure corrected to DFT's, to 45% of their starting temperature, and then to 300 K in a few ps. VASP, in r²SCAN+rVV10 without spin, then relaxed each glass's atoms and volume at 0 K. Springs kept the hot anions from pairing. So fast a quench leaves more disorder than a real glass has, and the composition may really crystallise or unmix.", "cell": "Number 2 of 6. One cell's values scatter about the glass's.", "atoms_in_the_cell": {"In": 4, "O": 63, "Sn": 20, "Zn": 11, "Zr": 3}, "structure": {"method": "A learned potential's quench, last relaxed in r²SCAN+rVV10 by our DFT code.", "cubic_cell_side_angstrom": 10.744, "positions_angstrom": {"In": [[3.0, 1.89, 0.5], [6.36, 1.73, 10.36], [8.24, 9.48, 2.15], [2.32, 9.11, 0.65]], "O": [[4.86, 1.25, 8.79], [7.29, 3.79, 10.67], [5.17, 9.74, 6.92], [6.79, 5.98, 3.13], [8.23, 3.52, 8.02], [5.24, 9.82, 4.14], [6.34, 6.16, 0.54], [1.54, 0.62, 4.7], [6.76, 1.77, 6.55], [2.89, 9.81, 2.54], [4.09, 4.98, 2.07], [1.68, 3.58, 4.22], [10.11, 1.98, 6.05], [5.97, 8.69, 1.91], [10.3, 3.32, 0.71], [6.73, 8.26, 5.61], [7.42, 5.29, 5.68], [4.65, 1.2, 5.42], [4.7, 7.08, 6.98], [1.5, 5.36, 2.31], [9.57, 4.95, 3.08], [9.86, 5.69, 8.87], [8.23, 8.67, 8.23], [4.45, 3.82, 4.36], [4.22, 6.92, 3.92], [9.75, 2.07, 3.01], [10.52, 4.68, 6.21], [2.2, 3.75, 10.51], [6.97, 3.43, 2.75], [8.94, 7.86, 3.19], [4.04, 1.61, 2.73], [6.46, 0.72, 1.45], [3.61, 7.35, 1.08], [1.11, 6.17, 10.61], [7.86, 0.17, 3.77], [10.43, 8.5, 9.93], [4.01, 10.59, 0.18], [10.57, 10.38, 2.84], [1.65, 5.75, 8.05], [2.67, 8.6, 9.42], [0.88, 8.25, 1.88], [2.84, 2.74, 6.49], [0.77, 8.19, 7.2], [0.31, 2.78, 8.54], [7.17, 6.22, 8.55], [4.8, 2.94, 0.29], [8.42, 10.64, 6.19], [5.52, 8.78, 9.23], [9.36, 6.98, 6.23], [2.66, 8.89, 5.26], [5.13, 4.11, 7.84], [7.7, 0.75, 9.16], [9.08, 0.28, 0.71], [9.25, 6.13, 0.85], [10.1, 0.16, 8.29], [1.56, 2.12, 2.08], [2.59, 5.79, 5.74], [2.49, 0.18, 7.89], [8.05, 8.68, 0.19], [1.36, 0.45, 0.0], [10.69, 9.59, 5.29], [0.78, 7.15, 4.18], [4.16, 5.71, 9.61]], "Sn": [[0.71, 6.45, 6.1], [0.33, 4.31, 9.81], [2.98, 5.2, 3.91], [4.53, 8.3, 5.38], [2.93, 5.52, 0.45], [4.07, 10.1, 8.8], [4.77, 2.32, 7.09], [3.0, 1.98, 4.52], [8.98, 9.96, 9.66], [1.33, 9.2, 3.73], [5.22, 6.81, 2.2], [8.75, 5.2, 7.16], [10.47, 6.74, 2.43], [7.86, 4.94, 1.65], [0.32, 3.66, 2.66], [0.0, 1.06, 1.39], [5.96, 4.88, 9.58], [6.43, 7.94, 7.63], [1.08, 7.44, 9.0], [6.47, 10.73, 5.52]], "Zn": [[9.51, 8.9, 6.74], [8.89, 7.06, 9.93], [6.28, 4.43, 4.52], [3.58, 5.54, 7.58], [6.22, 8.15, 0.04], [1.62, 10.02, 6.47], [0.92, 3.19, 6.64], [7.78, 1.73, 2.57], [7.97, 6.95, 4.66], [5.07, 3.22, 2.26], [1.01, 0.98, 8.85]], "Zr": [[8.68, 1.67, 7.53], [4.82, 10.47, 2.25], [9.87, 0.58, 4.68]]}}, "density": {"method": "The volume that VASP's r²SCAN+rVV10 gave after the learned potential's quench.", "known_error": "It was 4% from the measured density (root mean square) in 45 oxide glasses and dense films.", "g_per_cm3": 6.47}, "thermal_conductivity": {"method": "Calculated by the harmonic theory of Allen and Feldman, in r²SCAN+rVV10 without spin, by our plane-wave PAW DFT code. That relaxed the cell's atoms again at its volume, to 0.003 eV/Å, and found its force constants by perturbation theory, at 500 eV and Γ. They were interpolated to 4×4×4 wavevectors, with the long-ranged forces of the Born charges. A mode's diffusivity sums its couplings to the others by the heat flux, and we gave that sum's delta function a Gaussian's standard deviation of 1 meV, which is four spacings of the lower half of the modes. The modes have Bose–Einstein statistics, and the structure is frozen at every temperature. Anharmonicity, the long free paths of sound waves, any electrons' heat and a film's interfaces are left out.", "known_error": "It usually reads low, and it failed its check on films. For about 55 bulk oxide glasses at room temperature, it gave a median 0.8 of the measured value, and 0.65 to 1.1 for eight in ten. About a quarter of those were measured as diffusivities, which we multiplied by our own heat capacities. For 19 oxide and nitride films the median was 0.8 too, but that range was 0.5 to 1.6, and it predicted the changes between one laboratory's films no better than assuming none. In–Zn and In–Ga–Zn oxides read 0.45 to 0.75, and no oxide of Hf or Zr could be checked. Other temperatures are nearly unchecked, and the cold values can be much lower still, as Si₃N₄'s was at 100 K.", "at_300_k_w_per_m_k": 0.87, "along_x_y_and_z_at_300_k_w_per_m_k": [0.873, 0.813, 0.926], "by_temperature_w_per_m_k": {"100 K": 0.463, "150 K": 0.625, "200 K": 0.738, "250 K": 0.816, "300 K": 0.87, "400 K": 0.936, "500 K": 0.972, "600 K": 0.993}}, "dielectric_response": {"method": "Perturbation theory in r²SCAN+rVV10 by our DFT code, on a shifted 2×2×2 mesh, with the ions' part from the harmonic modes at Γ. One soft mode can dominate that part in a cell.", "known_error": "These weren't themselves checked against measurements. In 356 oxide cells both constants were a median 2% above those of a method in VASP, whose static constant erred by about 25% against measured oxides. That one was 1.6 to 1.8 times too high for five of nine films with much La or Zr, and only 0.4 to 0.6 of the four highest measured constants, those of Nb₂O₅, SrTa₂O₆, LaLuO₃ and a bismuth borate.", "electronic_dielectric_constant": 4.41, "static_dielectric_constant": 16.9, "mean_born_charges_e": {"In": 3.38, "O": -2.15, "Sn": 4.11, "Zn": 2.25, "Zr": 5.03}}, "run_times": ["r²SCAN+rVV10 relaxation, perturbation theory with a field and Allen–Feldman sums in our DFT code (101 atoms): 639 s on 16 vCPUs (AMD EPYC)."]}